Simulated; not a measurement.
{"formula": "RhGeS", "space_group": "P2_1", "property": "band gap under pressure", "method": {"name": "r²SCAN, from cells of slightly less and more volume with the shape and atoms relaxed, at 0 K", "program": "dft", "known_error": "In our tests of r²SCAN on nine mostly stiff crystals without moments, the gap's dE/d ln V was on average 1.0 eV from the measured one and its dE/dP 7 meV per GPa, though a soft crystal's error per GPa can be many times that."}, "caution": "Some of these results are doubtful; see the notes after them.", "values": {"gap_slope_with_pressure_meV_per_GPa": 5.0, "gap_slope_with_log_volume_eV": -0.7, "least_direct_gap_slope_with_log_volume_eV": -0.78, "hydrostatic_bulk_modulus_GPa": 142}, "structure": {"cell": {"a": 5.976, "b": 5.961, "c": 6.061, "beta": 113.91}, "sites": [["Ge", "2a", 0.1545, 0, 0.1185], ["Ge", "2a", 0.3396, 0.4964, 0.4335], ["Rh", "2a", 0.2621, 0.1305, 0.5487], ["Rh", "2a", 0.2852, 0.6296, 0.0349], ["S", "2a", 0.1532, 0.7449, 0.6224], ["S", "2a", 0.3355, 0.2502, 0.9365]], "relaxed_in": "r²SCAN", "starting_structure": "a guess, made by putting other elements into a known structure and scaling its cell"}, "ground_state": {"method": "r²SCAN", "program": "dft", "energy_above_hull_meV_per_atom": 16, "band_gap_eV": 0.59, "magnetic_order": "none"}, "notes_on_the_results": {"notes": ["With 2% less and more volume (steps of 0.02 in ln V), and the shape and atoms relaxed, the pressure changes by +2.98 and −2.70 GPa, which is a bulk modulus of 142 GPa. Each 1% of volume changes a by 0.33%, b by 0.32% and c by 0.30%, and the angles too.", "The r²SCAN gap changes by +13 meV when squeezed and by −15 meV when stretched, so dE/d ln V is −0.70 eV and dE/dP is 5.0 meV per GPa.", "The least direct gap changes by +16 meV when squeezed and by −16 meV when stretched, so its dE/d ln V is −0.78 eV and its dE/dP is 5.5 meV per GPa.", "A slope of under 1 eV in the volume is within the method's error, so even its sign is unsure.", "The remaining notes are on the crystal's structure and ground state.", "The crystal lies 16 meV per atom above another structure of this formula, one built by analogy in space group Pbca.", "At its size, the gap in r²SCAN is typically 20 to 40% too narrow, by our tests, and can be under half the real one."]}, "run_times": {"this_property": ["r²SCAN relaxation in a fixed cell, 7 runs (12 atoms, 192 k-points): from 24 s (3 steps) to 50 s (6 steps) on 16 vCPUs (Intel Xeon), summing to 3.8 min.", "r²SCAN single point with band energies, 3 runs (12 atoms, 120 k-points, bands at 56 k-points): 11 to 16 s each on 16 vCPUs (Intel Xeon), summing to 39 s.", "Together these used 72 vCPU-minutes."]}}